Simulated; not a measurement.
{"material": "AuZn on BeTe(001)", "family": "metallic compounds on III–V and II–VI semiconductors", "design": {"semiconductor": "BeTe", "face": "(001)", "contact": "AuZn"}, "name": "AuZn on BeTe(001)", "semiconductor": "BeTe", "semiconductor_face": "(001)", "contact": "AuZn", "contact_structure": "relaxed from COD 1510322", "contact_space_group": "Pm-3m", "spin": "none, so any magnetic order is left out", "terminating_element": null, "segregated_element": null, "method": "Periodic cells of alternating semiconductor and contact, each with two interfaces and its own orientation of the contact, which takes the strain. The learned potential PET-MAD chose each cell's endings and arrangement. Our DFT code then relaxed all but the semiconductor's middle in r²SCAN (PAW, 480 eV). A barrier joins r²SCAN's Fermi level to the bulk's HSE06 band edges through the electrostatic potential in that middle, with spin–orbit coupling in the valence edge. It and the interface energy are means of the cell's two interfaces. The interface energy is against the bulk semiconductor and the strained contact, whose strain energy is the learned potential's, at the chemical potentials given, which are in the middle of any range that is left free, and against the pure element for any added atoms. That with no reservoir has each cell at the potentials that favour it least, of those that the two crystals allow. A relaxation has settled once its forces are under 0.12 eV/Å and the next step promises under 0.03 eV, or once they are under 0.35 eV/Å and two steps have gained under 0.03 eV.", "check_against_measurements": {"summary": "This method failed its comparison with measurements on such contacts. Against 47 published barriers of cleanly laid contacts on III–V crystals, nearly all pure metals and two on an antimony-covered face, it was 0.30 eV off (root mean square), and 0.19 eV too low on average. The difference between two contacts on one crystal was 0.22 eV off, which is worse than the 0.17 eV of predicting none, though the difference between two semiconductors under one metal did beat that. These compounds, the ordered alloys and interface energies are unchecked. So these values are this method's, and aren't known to be a real contact's.", "properties": {}}, "notes": ["every interface is clean and at 0 K; the search lets the outer 3 to 4 Å of each crystal mix, which for a reactive metal can take up most or all of the contact, as that may be only 11 Å thick", "the search is short and can miss the lowest arrangement, and the barriers have no image lowering or band bending", "the k-mesh is shifted to leave out the zone's centre, so states at a band's very edge aren't sampled; a negative barrier means that the Fermi level lies in the band, and its size is rough", "VASP supplied the band edges' small steps from the k-mesh to the true extrema, and the spin–orbit shift", "the comparison with measurements above has no II–VI crystal; in a separate one, electron barriers on ZnS, ZnTe and CdTe were nearly 0.4 eV too low"], "caution": "Some of these results are doubtful; see the notes after them.", "electron_barrier_eV": 1.74, "hole_barrier_eV": 0.67, "hse06_band_gap_eV": 2.41, "interface_energy_J_per_m2": 0.61, "interface_energy_with_no_reservoir_J_per_m2": 0.91, "values_are": "means over the cells", "cells_without_a_result": 0, "barrier_standard_error_eV": 0.08, "barrier_standard_error_is": "from the 0.14 eV by which such a contact's cells usually scatter", "chemical_potentials_against_the_elements_eV": {"Be": -0.47, "Te": -0.47, "Au": -0.22, "Zn": -0.22}, "cells": [{"contact_face": "(100)", "contact_strains_percent": [0.5, 0.5], "area_angstrom2": 80.1, "formula": "Au32Be40Te45Zn38", "electron_barrier_eV": 1.72, "hole_barrier_eV": 0.69, "interface_energy_J_per_m2": 0.62, "rough_electron_barriers_at_the_semiconductors_upper_and_lower_faces_from_the_field_in_its_middle_eV": [1.78, 1.67], "k_mesh": [4, 4, 1], "largest_force_eV_per_angstrom": 0.075, "relaxation_settled": true, "thickest_mixed_layer_angstrom": 0.0, "contact_atoms": 70, "contact_atoms_over_3.6_angstrom_from_the_semiconductors": 56, "structure_from_the_learned_potential": {"lattice_angstrom": [[4.002, 8.005, 0.0], [-8.005, 4.002, 0.0], [-4.008, -1.085, 39.658]], "species": ["Zn", "Zn", "Zn", "Zn", "Zn", "Zn", "Zn", "Zn", "Au", "Au", "Au", "Zn", "Au", "Au", "Zn", "Au", "Zn", "Au", "Au", "Zn", "Zn", "Zn", "Zn", "Zn", "Te", "Te", "Te", "Te", "Te", "Be", "Be", "Be", "Be", "Be", "Te", "Te", "Te", "Te", "Te", "Be", "Be", "Be", "Be", "Be", "Te", "Te", "Te", "Te", "Te", "Be", "Be", "Be", "Be", "Be", "Te", "Te", "Te", "Te", "Te", "Be", "Be", "Be", "Be", "Be", "Te", "Te", "Te", "Te", "Te", "Be", "Be", "Be", "Be", "Be", "Te", "Te", "Te", "Te", "Te", "Be", "Be", "Be", "Be", "Be", "Te", "Te", "Te", "Te", "Te", "Be", "Be", "Be", "Be", "Be", "Te", "Te", "Te", "Te", "Te", "Be", "Be", "Be", "Be", "Be", "Te", "Te", "Te", "Te", "Te", "Zn", "Zn", "Zn", "Zn", "Zn", "Zn", "Au", "Au", "Au", "Au", "Au", "Au", "Au", "Au", "Zn", "Zn", "Zn", "Zn", "Zn", "Zn", "Zn", "Zn", "Au", "Au", "Au", "Au", "Au", "Au", "Au", "Au", "Zn", "Zn", "Zn", "Zn", "Zn", "Zn", "Zn", "Zn", "Au", "Au", "Au", "Au", "Au", "Au", "Au", "Au"], "cartesian_positions_angstrom": [[-2.34, 6.833, -17.119], [-1.487, 3.652, -17.171], [-4.163, 3.042, -16.959], [1.424, 4.449, -17.153], [-3.407, 9.785, -16.93], [-5.346, 5.826, -17.085], [-0.355, 0.387, -16.665], [0.292, 7.555, -16.806], [-4.697, 7.772, -15.424], [0.537, 2.553, -15.38], [-0.407, 5.391, -15.432], [-3.334, 5.564, -14.977], [-5.654, 4.321, -14.96], [1.74, 8.504, -14.808], [2.085, 6.021, -15.0], [-1.84, 7.724, -14.684], [-0.592, 9.963, -14.578], [-2.272, 3.261, -14.682], [-3.383, 10.209, -14.397], [0.048, 0.584, -13.579], [0.005, 7.987, -12.922], [-0.233, 3.974, -13.173], [-3.802, 8.042, -12.935], [-4.007, 4.002, -12.887], [-0.008, 2.011, -11.363], [-3.979, 10.153, -11.362], [0.021, 5.936, -11.36], [-3.999, 6.037, -11.282], [-0.026, 9.998, -11.21], [-6.035, 6.02, -9.922], [2.034, 5.989, -9.962], [-1.976, 1.995, -9.904], [-1.967, 6.001, -9.91], [-2.061, 10.013, -9.883], [-1.986, 4.002, -8.495], [2.008, 4.009, -8.51], [2.003, 7.99, -8.509], [-6.012, 4.023, -8.49], [-2.006, 7.997, -8.492], [-4.003, 4.006, -7.077], [0.012, 4.01, -7.073], [-0.006, 0.004, -7.07], [0.002, 8.005, -7.08], [-4.004, 7.996, -7.072], [0.002, 10.005, -5.667], [-4.002, 6.0, -5.66], [-4.001, 10.004, -5.664], [-0.001, 2.006, -5.662], [0.003, 6.006, -5.661], [2.001, 6.004, -4.245], [-2.001, 2.001, -4.245], [-2.001, 6.004, -4.245], [-2.001, 10.006, -4.245], [-6.004, 6.004, -4.245], [2.001, 8.005, -2.83], [-2.001, 4.002, -2.83], [-2.001, 8.005, -2.83], [-6.004, 4.002, -2.83], [-6.004, 8.005, -2.83], [-4.002, 8.005, -1.415], [0.0, 0.0, -1.415], [0.0, 4.002, -1.415], [0.0, 8.005, -1.415], [-4.002, 4.002, -1.415], [-4.002, 10.006, 0.0], [0.0, 2.001, 0.0], [0.0, 6.004, 0.0], [0.0, 10.006, 0.0], [-4.002, 6.004, 0.0], [-2.001, 6.004, 1.415], [-2.001, 10.006, 1.415], [-6.004, 6.004, 1.415], [2.001, 6.004, 1.415], [-2.001, 2.001, 1.415], [-2.001, 8.005, 2.83], [-6.004, 4.002, 2.83], [-6.004, 8.005, 2.83], [2.001, 8.005, 2.83], [-2.001, 4.002, 2.83], [0.0, 4.002, 4.245], [0.0, 8.005, 4.245], [-4.002, 4.002, 4.245], [-4.002, 8.005, 4.245], [4.002, 8.005, 4.245], [0.003, 6.002, 5.654], [-0.008, 10.006, 5.66], [-3.999, 6.004, 5.663], [-4.0, 10.002, 5.666], [-0.007, 2.0, 5.658], [1.996, 6.008, 7.072], [-2.011, 2.008, 7.072], [-6.01, 6.004, 7.067], [-1.992, 6.002, 7.072], [-1.999, 9.992, 7.092], [1.972, 4.003, 8.485], [-2.004, 4.006, 8.496], [1.992, 8.015, 8.49], [-5.996, 4.004, 8.492], [-1.987, 7.977, 8.514], [-4.027, 7.975, 9.886], [3.993, 8.02, 9.897], [-3.989, 4.028, 9.916], [-0.028, 4.016, 9.938], [0.023, 8.02, 9.955], [0.012, 1.989, 11.316], [-3.982, 9.991, 11.204], [-4.106, 6.012, 11.324], [0.079, 5.993, 11.365], [-3.972, 2.039, 11.326], [-2.066, 6.472, 12.85], [-6.081, 5.845, 13.175], [-1.943, 1.826, 13.074], [-1.931, 10.187, 13.105], [-4.522, 9.708, 13.719], [0.726, 5.247, 13.895], [1.869, 7.547, 14.477], [-7.258, 3.932, 14.691], [-2.507, 8.198, 14.769], [-0.294, 2.8, 14.908], [0.11, 9.695, 14.822], [-4.496, 4.505, 14.92], [-5.462, 7.657, 14.968], [-1.648, 5.377, 15.118], [-0.268, 7.406, 16.12], [-2.542, 3.32, 16.441], [-3.64, 6.422, 16.514], [-4.259, 9.799, 16.355], [-6.361, 5.737, 16.588], [2.732, 8.876, 16.504], [-1.67, 10.537, 16.465], [0.527, 4.781, 16.598], [-3.405, 11.766, 18.06], [-2.338, 8.335, 17.805], [0.428, 9.365, 17.977], [1.732, 6.756, 17.881], [-5.352, 7.936, 17.99], [-4.491, 4.325, 18.102], [-1.678, 5.389, 18.139], [-0.36, 2.756, 18.142], [-6.247, 5.895, 19.528], [-1.576, 10.283, 19.582], [-2.54, 3.294, 19.644], [2.531, 8.707, 19.611], [-4.243, 9.709, 19.623], [-3.544, 6.666, 19.571], [-0.496, 7.348, 19.526], [0.631, 4.845, 19.569], [-3.338, 11.846, 20.996], [-2.425, 8.319, 21.444], [0.37, 9.259, 21.157], [1.662, 6.652, 21.259], [-5.355, 7.886, 21.267], [-4.436, 4.556, 21.022], [-1.554, 5.531, 21.255], [-0.321, 2.79, 21.114]]}, "structure_relaxed_in_r2scan": {"lattice_angstrom": [[4.002, 8.005, 0.0], [-8.005, 4.002, 0.0], [-4.049, -1.084, 39.559]], "species": ["Zn", "Zn", "Zn", "Zn", "Zn", "Zn", "Zn", "Zn", "Au", "Au", "Au", "Zn", "Au", "Au", "Zn", "Au", "Zn", "Au", "Au", "Zn", "Zn", "Zn", "Zn", "Zn", "Te", "Te", "Te", "Te", "Te", "Be", "Be", "Be", "Be", "Be", "Te", "Te", "Te", "Te", "Te", "Be", "Be", "Be", "Be", "Be", "Te", "Te", "Te", "Te", "Te", "Be", "Be", "Be", "Be", "Be", "Te", "Te", "Te", "Te", "Te", "Be", "Be", "Be", "Be", "Be", "Te", "Te", "Te", "Te", "Te", "Be", "Be", "Be", "Be", "Be", "Te", "Te", "Te", "Te", "Te", "Be", "Be", "Be", "Be", "Be", "Te", "Te", "Te", "Te", "Te", "Be", "Be", "Be", "Be", "Be", "Te", "Te", "Te", "Te", "Te", "Be", "Be", "Be", "Be", "Be", "Te", "Te", "Te", "Te", "Te", "Zn", "Zn", "Zn", "Zn", "Zn", "Zn", "Au", "Au", "Au", "Au", "Au", "Au", "Au", "Au", "Zn", "Zn", "Zn", "Zn", "Zn", "Zn", "Zn", "Zn", "Au", "Au", "Au", "Au", "Au", "Au", "Au", "Au", "Zn", "Zn", "Zn", "Zn", "Zn", "Zn", "Zn", "Zn", "Au", "Au", "Au", "Au", "Au", "Au", "Au", "Au"], "cartesian_positions_angstrom": [[-2.28, 6.787, -17.117], [-1.477, 3.661, -17.156], [-4.128, 3.081, -16.923], [1.467, 4.453, -17.142], [-3.414, 9.794, -16.896], [-5.291, 5.846, -17.049], [-0.269, 0.358, -16.566], [0.296, 7.436, -16.792], [-4.653, 7.801, -15.401], [0.586, 2.614, -15.353], [-0.403, 5.338, -15.4], [-3.371, 5.533, -15.056], [-5.734, 4.298, -14.99], [1.682, 8.544, -14.828], [2.129, 6.083, -15.124], [-1.816, 7.671, -14.676], [-0.623, 9.969, -14.513], [-2.3, 3.26, -14.667], [-3.357, 10.178, -14.328], [0.016, 0.597, -13.632], [-0.001, 8.035, -12.911], [-0.306, 3.986, -13.13], [-3.707, 8.02, -12.897], [-4.038, 4.012, -12.906], [-0.022, 1.995, -11.39], [-3.979, 10.143, -11.349], [0.008, 5.964, -11.378], [-4.016, 6.027, -11.285], [-0.048, 10.032, -11.192], [-6.05, 6.018, -9.922], [2.02, 5.981, -9.968], [-1.988, 2.0, -9.912], [-1.979, 6.005, -9.913], [-2.059, 10.02, -9.866], [-1.985, 4.005, -8.499], [1.996, 4.007, -8.509], [1.998, 7.989, -8.519], [-6.02, 4.029, -8.479], [-2.01, 7.997, -8.486], [-4.002, 4.01, -7.082], [0.006, 4.01, -7.075], [-0.014, 0.006, -7.074], [0.002, 8.004, -7.085], [-4.009, 7.994, -7.078], [0.001, 10.008, -5.67], [-4.004, 6.002, -5.66], [-4.004, 10.004, -5.666], [-0.004, 2.006, -5.661], [0.002, 6.008, -5.662], [2.001, 6.004, -4.245], [-2.001, 2.001, -4.245], [-2.001, 6.004, -4.245], [-2.001, 10.006, -4.245], [-6.004, 6.004, -4.245], [2.001, 8.005, -2.83], [-2.001, 4.002, -2.83], [-2.001, 8.005, -2.83], [-6.004, 4.002, -2.83], [-6.004, 8.005, -2.83], [-4.002, 8.005, -1.415], [0.0, 0.0, -1.415], [0.0, 4.002, -1.415], [0.0, 8.005, -1.415], [-4.002, 4.002, -1.415], [-4.002, 10.006, 0.0], [0.0, 2.001, 0.0], [0.0, 6.004, 0.0], [0.0, 10.006, 0.0], [-4.002, 6.004, 0.0], [-2.001, 6.004, 1.415], [-2.001, 10.006, 1.415], [-6.004, 6.004, 1.415], [2.001, 6.004, 1.415], [-2.001, 2.001, 1.415], [-2.001, 8.005, 2.83], [-6.004, 4.002, 2.83], [-6.004, 8.005, 2.83], [2.001, 8.005, 2.83], [-2.001, 4.002, 2.83], [0.0, 4.002, 4.245], [0.0, 8.005, 4.245], [-4.002, 4.002, 4.245], [-4.002, 8.005, 4.245], [4.002, 8.005, 4.245], [0.0, 6.005, 5.656], [-0.004, 10.007, 5.664], [-4.0, 6.008, 5.666], [-4.001, 10.004, 5.674], [-0.004, 2.001, 5.658], [1.992, 6.007, 7.082], [-2.007, 2.014, 7.076], [-6.009, 6.005, 7.074], [-1.989, 6.006, 7.08], [-1.998, 9.997, 7.098], [1.973, 4.004, 8.492], [-2.002, 4.013, 8.505], [1.992, 8.025, 8.49], [-5.999, 4.011, 8.498], [-1.98, 7.98, 8.522], [-4.025, 7.978, 9.889], [3.991, 8.031, 9.894], [-3.992, 4.044, 9.924], [-0.026, 4.02, 9.948], [0.032, 8.04, 9.962], [0.021, 1.989, 11.341], [-4.003, 10.007, 11.19], [-4.094, 6.024, 11.358], [0.073, 6.008, 11.384], [-3.963, 2.06, 11.345], [-2.058, 6.593, 12.851], [-6.069, 5.806, 13.193], [-1.921, 1.821, 13.09], [-1.94, 10.127, 13.075], [-4.498, 9.645, 13.688], [0.744, 5.222, 13.876], [1.919, 7.509, 14.477], [-7.255, 3.923, 14.685], [-2.48, 8.242, 14.799], [-0.275, 2.855, 14.936], [0.191, 9.651, 14.859], [-4.507, 4.456, 14.964], [-5.476, 7.663, 14.982], [-1.651, 5.411, 15.105], [-0.279, 7.396, 16.171], [-2.502, 3.335, 16.428], [-3.654, 6.426, 16.492], [-4.283, 9.794, 16.325], [-6.35, 5.738, 16.57], [2.734, 8.913, 16.477], [-1.698, 10.46, 16.411], [0.512, 4.853, 16.617], [-3.41, 11.748, 17.978], [-2.335, 8.298, 17.795], [0.417, 9.395, 17.944], [1.752, 6.793, 17.878], [-5.37, 7.94, 17.951], [-4.504, 4.248, 18.031], [-1.713, 5.384, 18.144], [-0.332, 2.771, 18.117], [-6.213, 5.901, 19.483], [-1.621, 10.196, 19.573], [-2.517, 3.278, 19.608], [2.516, 8.715, 19.588], [-4.238, 9.668, 19.589], [-3.547, 6.703, 19.584], [-0.486, 7.343, 19.499], [0.634, 4.865, 19.562], [-3.353, 11.84, 20.901], [-2.417, 8.283, 21.57], [0.351, 9.249, 21.134], [1.663, 6.66, 21.237], [-5.357, 7.905, 21.284], [-4.449, 4.502, 20.887], [-1.579, 5.544, 21.218], [-0.299, 2.78, 21.047]]}}, {"contact_face": "(110)", "contact_strains_percent": [0.5, -5.2], "area_angstrom2": 80.1, "formula": "Au28Be40Te45Zn30", "electron_barrier_eV": 1.88, "hole_barrier_eV": 0.53, "interface_energy_J_per_m2": 0.57, "k_mesh": [4, 4, 1], "largest_force_eV_per_angstrom": 0.054, "relaxation_settled": true, "thickest_mixed_layer_angstrom": 0.0, "contact_atoms": 58, "contact_atoms_over_3.6_angstrom_from_the_semiconductors": 48, "structure_from_the_learned_potential": {"lattice_angstrom": [[4.002, 8.005, 0.0], [-8.005, 4.002, 0.0], [-1.972, 3.397, 37.373]], "species": ["Zn", "Zn", "Au", "Zn", "Zn", "Au", "Zn", "Zn", "Au", "Au", "Au", "Au", "Au", "Au", "Zn", "Zn", "Zn", "Te", "Te", "Te", "Te", "Te", "Be", "Be", "Be", "Be", "Be", "Te", "Te", "Te", "Te", "Te", "Be", "Be", "Be", "Be", "Be", "Te", "Te", "Te", "Te", "Te", "Be", "Be", "Be", "Be", "Be", "Te", "Te", "Te", "Te", "Te", "Be", "Be", "Be", "Be", "Be", "Te", "Te", "Te", "Te", "Te", "Be", "Be", "Be", "Be", "Be", "Te", "Te", "Te", "Te", "Te", "Be", "Be", "Be", "Be", "Be", "Te", "Te", "Te", "Te", "Te", "Be", "Be", "Be", "Be", "Be", "Te", "Te", "Te", "Te", "Te", "Be", "Be", "Be", "Be", "Be", "Te", "Te", "Te", "Te", "Te", "Zn", "Zn", "Zn", "Au", "Au", "Au", "Au", "Au", "Zn", "Au", "Au", "Au", "Zn", "Zn", "Zn", "Zn", "Zn", "Au", "Zn", "Au", "Zn", "Au", "Zn", "Au", "Zn", "Au", "Zn", "Au", "Zn", "Au", "Zn", "Au", "Zn", "Au", "Zn", "Au", "Zn", "Au", "Zn", "Au", "Zn"], "cartesian_positions_angstrom": [[-4.086, 3.518, -15.411], [-4.884, 9.078, -15.258], [0.1, 8.899, -15.273], [0.46, 6.214, -15.278], [-2.181, 7.556, -15.24], [0.917, 3.572, -15.332], [-6.829, 4.896, -15.082], [-1.516, 2.318, -15.179], [-4.494, 6.21, -15.156], [-1.853, 4.912, -14.937], [2.664, 7.713, -14.782], [-2.47, 10.221, -14.656], [-3.757, 8.059, -13.187], [-4.996, 4.117, -13.107], [-0.194, 4.018, -13.069], [0.545, 8.011, -12.928], [-7.697, 3.926, -12.795], [-4.042, 6.022, -11.364], [-4.0, 2.066, -11.378], [0.029, 5.995, -11.339], [-0.014, 2.056, -11.306], [-3.977, 9.924, -11.202], [-2.03, 5.989, -9.964], [-5.987, 6.074, -9.92], [-2.04, 2.04, -9.932], [-1.935, 9.949, -9.898], [1.993, 5.973, -9.877], [-5.991, 4.01, -8.53], [1.997, 8.018, -8.514], [-2.001, 4.016, -8.498], [-1.988, 7.966, -8.487], [1.997, 4.008, -8.446], [-7.995, 4.006, -7.101], [-4.01, 4.013, -7.085], [0.01, 7.994, -7.073], [-3.988, 8.004, -7.062], [-0.011, 4.004, -7.057], [-0.001, 10.008, -5.669], [-4.001, 6.001, -5.654], [-3.997, 10.014, -5.667], [-0.003, 1.993, -5.662], [0.002, 6.003, -5.648], [2.001, 6.004, -4.245], [-2.001, 2.001, -4.245], [-2.001, 6.004, -4.245], [-2.001, 10.006, -4.245], [-6.004, 6.004, -4.245], [2.001, 8.005, -2.83], [-2.001, 4.002, -2.83], [-2.001, 8.005, -2.83], [-6.004, 4.002, -2.83], [-6.004, 8.005, -2.83], [-4.002, 8.005, -1.415], [0.0, 0.0, -1.415], [0.0, 4.002, -1.415], [0.0, 8.005, -1.415], [-4.002, 4.002, -1.415], [-4.002, 10.006, 0.0], [0.0, 2.001, 0.0], [0.0, 6.004, 0.0], [0.0, 10.006, 0.0], [-4.002, 6.004, 0.0], [-2.001, 6.004, 1.415], [-2.001, 10.006, 1.415], [-6.004, 6.004, 1.415], [2.001, 6.004, 1.415], [-2.001, 2.001, 1.415], [-2.001, 8.005, 2.83], [-6.004, 4.002, 2.83], [-6.004, 8.005, 2.83], [2.001, 8.005, 2.83], [-2.001, 4.002, 2.83], [0.0, 4.002, 4.245], [0.0, 8.005, 4.245], [-4.002, 4.002, 4.245], [-4.002, 8.005, 4.245], [4.002, 8.005, 4.245], [0.001, 6.002, 5.658], [-0.002, 10.005, 5.656], [-4.012, 6.001, 5.656], [-4.0, 10.005, 5.66], [0.0, 2.002, 5.656], [-2.009, 6.009, 7.064], [-2.004, 2.003, 7.069], [2.004, 5.988, 7.078], [-2.0, 10.015, 7.083], [-6.011, 5.999, 7.087], [-2.01, 8.007, 8.468], [2.058, 8.002, 8.472], [-2.054, 4.006, 8.484], [1.971, 3.984, 8.502], [-5.992, 4.007, 8.535], [0.04, 7.991, 9.825], [-0.086, 3.977, 9.899], [-4.014, 7.989, 9.908], [-3.972, 11.984, 9.971], [-4.005, 4.083, 9.994], [-0.007, 6.007, 11.184], [0.01, 9.977, 11.251], [-0.016, 1.993, 11.368], [-4.03, 9.949, 11.347], [-3.942, 6.094, 11.429], [-1.982, 9.454, 12.909], [-6.008, 6.659, 12.973], [-2.058, 1.526, 12.988], [1.882, 5.603, 13.116], [-1.744, 6.773, 13.144], [-0.063, 9.147, 14.805], [0.55, 3.78, 14.896], [2.613, 7.791, 14.898], [0.181, 6.454, 14.938], [-2.701, 10.586, 15.17], [-4.777, 6.289, 15.267], [-2.111, 4.972, 15.291], [-4.366, 3.695, 15.363], [-7.172, 5.169, 15.324], [-2.536, 7.848, 15.269], [-4.979, 9.059, 15.278], [-1.704, 2.402, 15.438], [1.542, 5.75, 17.478], [-4.159, 11.077, 17.363], [-0.478, 1.695, 17.751], [-6.191, 7.08, 17.45], [-1.068, 7.042, 17.45], [1.196, 8.412, 17.244], [-3.045, 3.026, 17.794], [-0.714, 4.36, 17.453], [-3.803, 8.384, 17.566], [-1.384, 9.694, 17.414], [-5.808, 4.355, 17.673], [-3.393, 5.691, 17.536], [0.494, 3.685, 19.811], [-5.126, 8.987, 19.941], [2.508, 7.68, 19.692], [-7.252, 5.043, 20.03], [-2.108, 4.999, 19.909], [0.254, 6.314, 19.818], [-0.119, 8.973, 19.767], [-1.794, 2.323, 20.331], [-4.811, 6.288, 19.709], [-2.504, 7.689, 19.837], [-2.838, 10.36, 19.733], [-4.43, 3.62, 19.976]]}, "structure_relaxed_in_r2scan": {"lattice_angstrom": [[4.002, 8.005, 0.0], [-8.005, 4.002, 0.0], [-1.945, 3.415, 37.312]], "species": ["Zn", "Zn", "Au", "Zn", "Zn", "Au", "Zn", "Zn", "Au", "Au", "Au", "Au", "Au", "Au", "Zn", "Zn", "Zn", "Te", "Te", "Te", "Te", "Te", "Be", "Be", "Be", "Be", "Be", "Te", "Te", "Te", "Te", "Te", "Be", "Be", "Be", "Be", "Be", "Te", "Te", "Te", "Te", "Te", "Be", "Be", "Be", "Be", "Be", "Te", "Te", "Te", "Te", "Te", "Be", "Be", "Be", "Be", "Be", "Te", "Te", "Te", "Te", "Te", "Be", "Be", "Be", "Be", "Be", "Te", "Te", "Te", "Te", "Te", "Be", "Be", "Be", "Be", "Be", "Te", "Te", "Te", "Te", "Te", "Be", "Be", "Be", "Be", "Be", "Te", "Te", "Te", "Te", "Te", "Be", "Be", "Be", "Be", "Be", "Te", "Te", "Te", "Te", "Te", "Zn", "Zn", "Zn", "Au", "Au", "Au", "Au", "Au", "Zn", "Au", "Au", "Au", "Zn", "Zn", "Zn", "Zn", "Zn", "Au", "Zn", "Au", "Zn", "Au", "Zn", "Au", "Zn", "Au", "Zn", "Au", "Zn", "Au", "Zn", "Au", "Zn", "Au", "Zn", "Au", "Zn", "Au", "Zn", "Au", "Zn"], "cartesian_positions_angstrom": [[-4.121, 3.542, -15.399], [-4.865, 9.02, -15.227], [0.093, 8.921, -15.217], [0.424, 6.234, -15.257], [-2.182, 7.58, -15.235], [0.87, 3.595, -15.307], [-6.78, 4.913, -15.066], [-1.576, 2.321, -15.14], [-4.486, 6.264, -15.125], [-1.865, 4.891, -14.952], [2.662, 7.698, -14.838], [-2.49, 10.227, -14.718], [-3.699, 8.065, -13.139], [-5.074, 4.124, -13.082], [-0.244, 4.012, -13.045], [0.628, 7.998, -12.916], [-7.721, 3.919, -12.835], [-4.031, 6.01, -11.338], [-3.991, 2.053, -11.386], [0.035, 5.996, -11.345], [-0.018, 2.04, -11.316], [-3.975, 9.945, -11.205], [-2.02, 5.999, -9.943], [-5.987, 6.066, -9.913], [-2.035, 2.031, -9.925], [-1.93, 9.955, -9.894], [1.99, 5.965, -9.87], [-5.989, 4.008, -8.525], [1.997, 8.012, -8.512], [-1.99, 4.013, -8.498], [-1.988, 7.976, -8.485], [1.995, 4.004, -8.448], [-7.995, 4.002, -7.099], [-4.003, 4.012, -7.089], [0.01, 7.995, -7.072], [-3.99, 8.003, -7.065], [-0.009, 4.004, -7.056], [-0.0, 10.009, -5.671], [-4.0, 6.001, -5.658], [-3.997, 10.011, -5.668], [-0.002, 1.994, -5.663], [0.002, 6.004, -5.651], [2.001, 6.004, -4.245], [-2.001, 2.001, -4.245], [-2.001, 6.004, -4.245], [-2.001, 10.006, -4.245], [-6.004, 6.004, -4.245], [2.001, 8.005, -2.83], [-2.001, 4.002, -2.83], [-2.001, 8.005, -2.83], [-6.004, 4.002, -2.83], [-6.004, 8.005, -2.83], [-4.002, 8.005, -1.415], [0.0, 0.0, -1.415], [0.0, 4.002, -1.415], [0.0, 8.005, -1.415], [-4.002, 4.002, -1.415], [-4.002, 10.006, 0.0], [0.0, 2.001, 0.0], [0.0, 6.004, 0.0], [0.0, 10.006, 0.0], [-4.002, 6.004, 0.0], [-2.001, 6.004, 1.415], [-2.001, 10.006, 1.415], [-6.004, 6.004, 1.415], [2.001, 6.004, 1.415], [-2.001, 2.001, 1.415], [-2.001, 8.005, 2.83], [-6.004, 4.002, 2.83], [-6.004, 8.005, 2.83], [2.001, 8.005, 2.83], [-2.001, 4.002, 2.83], [0.0, 4.002, 4.245], [0.0, 8.005, 4.245], [-4.002, 4.002, 4.245], [-4.002, 8.005, 4.245], [4.002, 8.005, 4.245], [0.002, 6.003, 5.666], [-0.002, 10.004, 5.661], [-4.014, 6.002, 5.662], [-3.996, 10.006, 5.665], [0.002, 2.005, 5.661], [-2.009, 6.007, 7.067], [-2.002, 1.999, 7.068], [2.009, 5.992, 7.082], [-1.997, 10.013, 7.089], [-6.01, 6.002, 7.092], [-2.007, 8.005, 8.475], [2.058, 8.007, 8.48], [-2.045, 4.003, 8.486], [1.98, 3.989, 8.51], [-5.992, 4.009, 8.542], [0.044, 8.001, 9.825], [-0.075, 3.964, 9.892], [-4.008, 7.998, 9.912], [-3.974, 11.989, 9.971], [-3.998, 4.069, 9.977], [0.003, 6.006, 11.17], [0.011, 9.977, 11.265], [-0.013, 1.996, 11.385], [-4.005, 9.954, 11.367], [-3.959, 6.097, 11.431], [-1.955, 9.474, 12.942], [-6.015, 6.724, 12.962], [-2.069, 1.58, 13.002], [1.894, 5.557, 13.092], [-1.756, 6.775, 13.095], [-0.072, 9.119, 14.894], [0.601, 3.779, 14.96], [2.568, 7.817, 14.878], [0.175, 6.431, 14.896], [-2.652, 10.571, 15.197], [-4.802, 6.331, 15.269], [-2.108, 4.966, 15.224], [-4.349, 3.721, 15.372], [-7.18, 5.129, 15.321], [-2.527, 7.832, 15.241], [-4.948, 9.137, 15.262], [-1.702, 2.419, 15.449], [1.527, 5.726, 17.494], [-4.179, 11.076, 17.303], [-0.476, 1.678, 17.721], [-6.185, 7.069, 17.451], [-1.05, 7.023, 17.371], [1.212, 8.403, 17.263], [-3.049, 3.005, 17.81], [-0.738, 4.354, 17.41], [-3.793, 8.397, 17.507], [-1.378, 9.673, 17.448], [-5.822, 4.347, 17.653], [-3.374, 5.668, 17.504], [0.477, 3.688, 19.748], [-5.128, 8.959, 19.928], [2.502, 7.646, 19.64], [-7.274, 5.041, 20.052], [-2.145, 4.964, 20.004], [0.213, 6.321, 19.803], [-0.108, 8.996, 19.822], [-1.789, 2.305, 20.285], [-4.782, 6.293, 19.673], [-2.457, 7.645, 19.725], [-2.849, 10.319, 19.747], [-4.476, 3.621, 19.93]]}}, {"contact_face": "(100)", "contact_strains_percent": [-5.2, -5.2], "area_angstrom2": 80.1, "formula": "Au36Be40Te45Zn37", "electron_barrier_eV": 1.62, "hole_barrier_eV": 0.79, "interface_energy_J_per_m2": 0.65, "k_mesh": [4, 4, 1], "largest_force_eV_per_angstrom": 0.06, "relaxation_settled": true, "thickest_mixed_layer_angstrom": 0.0, "contact_atoms": 73, "contact_atoms_over_3.6_angstrom_from_the_semiconductors": 63, "structure_from_the_learned_potential": {"lattice_angstrom": [[4.002, 8.005, 0.0], [-8.005, 4.002, 0.0], [-0.484, -3.783, 40.405]], "species": ["Au", "Au", "Au", "Au", "Au", "Au", "Au", "Au", "Au", "Zn", "Zn", "Zn", "Zn", "Zn", "Te", "Te", "Te", "Te", "Te", "Be", "Be", "Be", "Be", "Be", "Te", "Te", "Te", "Te", "Te", "Be", "Be", "Be", "Be", "Be", "Te", "Te", "Te", "Te", "Te", "Be", "Be", "Be", "Be", "Be", "Te", "Te", "Te", "Te", "Te", "Be", "Be", "Be", "Be", "Be", "Te", "Te", "Te", "Te", "Te", "Be", "Be", "Be", "Be", "Be", "Te", "Te", "Te", "Te", "Te", "Be", "Be", "Be", "Be", "Be", "Te", "Te", "Te", "Te", "Te", "Be", "Be", "Be", "Be", "Be", "Te", "Te", "Te", "Te", "Te", "Be", "Be", "Be", "Be", "Be", "Te", "Te", "Te", "Te", "Te", "Zn", "Zn", "Zn", "Zn", "Zn", "Au", "Au", "Au", "Au", "Au", "Au", "Au", "Au", "Au", "Zn", "Zn", "Zn", "Zn", "Zn", "Zn", "Zn", "Zn", "Zn", "Au", "Au", "Au", "Au", "Au", "Au", "Au", "Au", "Au", "Zn", "Zn", "Zn", "Zn", "Zn", "Zn", "Zn", "Zn", "Zn", "Au", "Au", "Au", "Au", "Au", "Au", "Au", "Au", "Au", "Zn", "Zn", "Zn", "Zn", "Zn", "Zn", "Zn", "Zn", "Zn"], "cartesian_positions_angstrom": [[-0.757, 8.012, -15.171], [0.794, 4.048, -15.152], [-3.338, 2.637, -15.128], [-4.659, 6.642, -15.017], [-0.649, 1.403, -15.102], [-3.329, 9.428, -14.984], [-5.988, 4.025, -14.832], [-2.001, 5.252, -14.758], [2.006, 6.799, -14.758], [-4.033, 11.826, -13.138], [-3.942, 4.181, -13.132], [-0.473, 4.059, -12.955], [-3.995, 8.003, -12.946], [0.434, 7.94, -12.944], [-0.036, 1.955, -11.422], [-3.959, 2.045, -11.416], [0.004, 5.997, -11.236], [-4.007, 6.008, -11.262], [-3.987, 10.001, -11.262], [-6.063, 6.013, -9.944], [-1.997, 2.002, -9.956], [-1.934, 10.002, -9.94], [2.004, 5.977, -9.857], [-1.997, 6.031, -9.855], [-6.001, 4.004, -8.524], [-1.994, 3.991, -8.501], [1.998, 8.015, -8.503], [-6.007, 7.98, -8.482], [-1.99, 8.031, -8.483], [4.003, 8.003, -7.088], [-4.0, 4.006, -7.086], [-3.999, 8.007, -7.068], [-0.005, 3.998, -7.065], [0.009, 8.01, -7.066], [-0.0, 10.011, -5.661], [-3.999, 6.002, -5.663], [-4.004, 10.009, -5.662], [0.003, 1.994, -5.661], [0.001, 6.003, -5.659], [2.001, 6.004, -4.245], [-2.001, 2.001, -4.245], [-2.001, 6.004, -4.245], [-2.001, 10.006, -4.245], [-6.004, 6.004, -4.245], [2.001, 8.005, -2.83], [-2.001, 4.002, -2.83], [-2.001, 8.005, -2.83], [-6.004, 4.002, -2.83], [-6.004, 8.005, -2.83], [-4.002, 8.005, -1.415], [0.0, 0.0, -1.415], [0.0, 4.002, -1.415], [0.0, 8.005, -1.415], [-4.002, 4.002, -1.415], [-4.002, 10.006, 0.0], [0.0, 2.001, 0.0], [0.0, 6.004, 0.0], [0.0, 10.006, 0.0], [-4.002, 6.004, 0.0], [-2.001, 6.004, 1.415], [-2.001, 10.006, 1.415], [-6.004, 6.004, 1.415], [2.001, 6.004, 1.415], [-2.001, 2.001, 1.415], [-2.001, 8.005, 2.83], [-6.004, 4.002, 2.83], [-6.004, 8.005, 2.83], [2.001, 8.005, 2.83], [-2.001, 4.002, 2.83], [0.0, 4.002, 4.245], [0.0, 8.005, 4.245], [-4.002, 4.002, 4.245], [-4.002, 8.005, 4.245], [4.002, 8.005, 4.245], [-0.004, 6.002, 5.663], [-0.005, 10.004, 5.663], [-3.997, 6.002, 5.664], [-4.001, 10.004, 5.657], [0.001, 2.001, 5.654], [-2.002, 2.006, 7.064], [2.003, 6.0, 7.065], [-6.004, 5.997, 7.068], [-2.009, 10.005, 7.084], [-1.999, 6.003, 7.092], [1.997, 8.006, 8.472], [-5.995, 7.997, 8.486], [-1.995, 3.99, 8.508], [-5.999, 4.004, 8.5], [-2.023, 8.007, 8.523], [-0.02, 0.001, 9.882], [0.032, 3.981, 9.901], [0.016, 8.036, 9.887], [-3.998, 4.013, 9.926], [-4.044, 7.96, 9.955], [-0.069, 6.028, 11.26], [-4.068, 10.007, 11.293], [0.087, 1.974, 11.312], [-3.962, 2.015, 11.318], [-3.997, 5.96, 11.407], [-1.891, 2.482, 12.916], [1.882, 6.103, 12.956], [-2.045, 9.834, 12.902], [-5.995, 5.475, 13.148], [-1.934, 6.146, 13.167], [-1.207, 4.19, 14.796], [-2.458, 8.183, 14.824], [-7.764, 4.273, 14.929], [0.21, 6.901, 14.887], [-3.888, 5.587, 14.949], [-5.187, 2.999, 15.003], [-6.498, 7.016, 15.139], [-5.081, 9.554, 15.165], [-2.502, 1.52, 15.168], [-0.472, 2.242, 16.679], [-5.806, 4.946, 16.76], [-3.168, 3.643, 16.658], [2.223, 7.558, 16.693], [-3.098, 10.239, 16.704], [-0.563, 8.873, 16.627], [0.736, 4.984, 16.669], [-4.378, 7.534, 16.721], [-1.819, 6.227, 16.641], [-7.818, 4.251, 18.47], [-5.136, 2.911, 18.416], [-2.5, 1.565, 18.381], [-5.168, 9.578, 18.408], [-2.441, 8.224, 18.436], [0.2, 6.921, 18.478], [-6.486, 6.95, 18.429], [-3.809, 5.573, 18.569], [-1.187, 4.239, 18.376], [-0.499, 2.277, 20.194], [-5.858, 4.927, 20.192], [-3.114, 3.51, 20.201], [2.204, 7.605, 20.187], [-3.134, 10.237, 20.175], [-0.467, 8.946, 20.201], [0.814, 4.888, 20.194], [-4.486, 7.625, 20.183], [-1.775, 6.228, 20.214], [-7.796, 4.248, 21.966], [-5.159, 2.943, 21.943], [-2.46, 1.553, 21.997], [-5.147, 9.601, 21.904], [-2.477, 8.248, 21.948], [0.197, 6.909, 21.923], [-6.49, 6.929, 21.973], [-3.822, 5.559, 21.868], [-1.175, 4.242, 22.019], [-0.469, 2.237, 23.758], [-5.738, 5.014, 23.724], [-3.213, 3.513, 23.723], [2.202, 7.616, 23.701], [-3.104, 10.192, 23.696], [-0.48, 8.917, 23.694], [0.88, 4.875, 23.685], [-4.472, 7.578, 23.685], [-1.882, 6.306, 23.689]]}, "structure_relaxed_in_r2scan": {"lattice_angstrom": [[4.002, 8.005, 0.0], [-8.005, 4.002, 0.0], [-0.503, -3.77, 40.346]], "species": ["Au", "Au", "Au", "Au", "Au", "Au", "Au", "Au", "Au", "Zn", "Zn", "Zn", "Zn", "Zn", "Te", "Te", "Te", "Te", "Te", "Be", "Be", "Be", "Be", "Be", "Te", "Te", "Te", "Te", "Te", "Be", "Be", "Be", "Be", "Be", "Te", "Te", "Te", "Te", "Te", "Be", "Be", "Be", "Be", "Be", "Te", "Te", "Te", "Te", "Te", "Be", "Be", "Be", "Be", "Be", "Te", "Te", "Te", "Te", "Te", "Be", "Be", "Be", "Be", "Be", "Te", "Te", "Te", "Te", "Te", "Be", "Be", "Be", "Be", "Be", "Te", "Te", "Te", "Te", "Te", "Be", "Be", "Be", "Be", "Be", "Te", "Te", "Te", "Te", "Te", "Be", "Be", "Be", "Be", "Be", "Te", "Te", "Te", "Te", "Te", "Zn", "Zn", "Zn", "Zn", "Zn", "Au", "Au", "Au", "Au", "Au", "Au", "Au", "Au", "Au", "Zn", "Zn", "Zn", "Zn", "Zn", "Zn", "Zn", "Zn", "Zn", "Au", "Au", "Au", "Au", "Au", "Au", "Au", "Au", "Au", "Zn", "Zn", "Zn", "Zn", "Zn", "Zn", "Zn", "Zn", "Zn", "Au", "Au", "Au", "Au", "Au", "Au", "Au", "Au", "Au", "Zn", "Zn", "Zn", "Zn", "Zn", "Zn", "Zn", "Zn", "Zn"], "cartesian_positions_angstrom": [[-0.735, 8.004, -15.146], [0.781, 4.039, -15.138], [-3.321, 2.642, -15.13], [-4.662, 6.666, -14.986], [-0.642, 1.389, -15.103], [-3.318, 9.377, -14.98], [-5.992, 4.021, -14.876], [-1.975, 5.252, -14.785], [1.99, 6.782, -14.782], [-4.013, 11.816, -13.162], [-3.959, 4.192, -13.166], [-0.471, 4.049, -12.945], [-3.996, 8.011, -12.916], [0.437, 7.956, -12.927], [-0.043, 1.949, -11.401], [-3.961, 2.059, -11.396], [0.001, 5.998, -11.237], [-4.006, 5.996, -11.266], [-3.995, 10.017, -11.26], [-6.061, 6.009, -9.939], [-2.001, 2.002, -9.941], [-1.94, 10.004, -9.933], [1.996, 5.978, -9.853], [-1.996, 6.03, -9.855], [-6.004, 4.004, -8.513], [-1.995, 3.996, -8.491], [1.996, 8.012, -8.492], [-6.008, 7.981, -8.478], [-1.995, 8.029, -8.476], [4.003, 8.002, -7.085], [-4.002, 4.007, -7.085], [-4.002, 8.005, -7.07], [-0.005, 4.0, -7.067], [0.007, 8.009, -7.067], [-0.002, 10.012, -5.66], [-3.999, 6.002, -5.661], [-4.006, 10.007, -5.662], [0.001, 1.996, -5.66], [0.0, 6.004, -5.658], [2.001, 6.004, -4.245], [-2.001, 2.001, -4.245], [-2.001, 6.004, -4.245], [-2.001, 10.006, -4.245], [-6.004, 6.004, -4.245], [2.001, 8.005, -2.83], [-2.001, 4.002, -2.83], [-2.001, 8.005, -2.83], [-6.004, 4.002, -2.83], [-6.004, 8.005, -2.83], [-4.002, 8.005, -1.415], [0.0, 0.0, -1.415], [0.0, 4.002, -1.415], [0.0, 8.005, -1.415], [-4.002, 4.002, -1.415], [-4.002, 10.006, 0.0], [0.0, 2.001, 0.0], [0.0, 6.004, 0.0], [0.0, 10.006, 0.0], [-4.002, 6.004, 0.0], [-2.001, 6.004, 1.415], [-2.001, 10.006, 1.415], [-6.004, 6.004, 1.415], [2.001, 6.004, 1.415], [-2.001, 2.001, 1.415], [-2.001, 8.005, 2.83], [-6.004, 4.002, 2.83], [-6.004, 8.005, 2.83], [2.001, 8.005, 2.83], [-2.001, 4.002, 2.83], [0.0, 4.002, 4.245], [0.0, 8.005, 4.245], [-4.002, 4.002, 4.245], [-4.002, 8.005, 4.245], [4.002, 8.005, 4.245], [-0.001, 6.003, 5.664], [-0.004, 10.004, 5.664], [-3.997, 6.001, 5.666], [-4.001, 10.006, 5.658], [0.002, 2.001, 5.656], [-1.998, 2.002, 7.067], [2.006, 6.0, 7.069], [-6.004, 5.995, 7.073], [-2.008, 10.003, 7.084], [-1.995, 6.001, 7.093], [2.005, 8.004, 8.473], [-5.996, 7.999, 8.485], [-1.985, 3.986, 8.501], [-5.998, 4.003, 8.496], [-2.02, 8.007, 8.515], [-0.011, 0.0, 9.893], [0.036, 3.975, 9.91], [0.016, 8.03, 9.884], [-3.99, 4.006, 9.915], [-4.038, 7.964, 9.948], [-0.08, 6.027, 11.268], [-4.054, 10.001, 11.306], [0.112, 1.97, 11.336], [-3.957, 2.013, 11.312], [-3.982, 5.955, 11.383], [-1.88, 2.466, 12.918], [1.875, 6.12, 12.945], [-2.026, 9.819, 12.922], [-5.932, 5.434, 13.174], [-1.946, 6.169, 13.196], [-1.203, 4.185, 14.832], [-2.461, 8.204, 14.868], [-7.78, 4.27, 15.001], [0.228, 6.909, 14.917], [-3.871, 5.599, 15.006], [-5.193, 2.989, 15.028], [-6.503, 7.013, 15.117], [-5.122, 9.551, 15.156], [-2.492, 1.551, 15.178], [-0.456, 2.259, 16.728], [-5.826, 4.951, 16.788], [-3.176, 3.636, 16.696], [2.224, 7.57, 16.721], [-3.128, 10.235, 16.726], [-0.546, 8.889, 16.65], [0.724, 4.952, 16.705], [-4.402, 7.56, 16.735], [-1.799, 6.215, 16.665], [-7.821, 4.246, 18.489], [-5.159, 2.917, 18.43], [-2.494, 1.574, 18.382], [-5.187, 9.576, 18.409], [-2.44, 8.224, 18.395], [0.199, 6.935, 18.452], [-6.475, 6.952, 18.45], [-3.816, 5.58, 18.52], [-1.198, 4.244, 18.408], [-0.501, 2.274, 20.188], [-5.848, 4.937, 20.189], [-3.126, 3.525, 20.183], [2.196, 7.598, 20.183], [-3.146, 10.218, 20.161], [-0.483, 8.943, 20.184], [0.795, 4.908, 20.179], [-4.456, 7.61, 20.173], [-1.793, 6.242, 20.206], [-7.796, 4.247, 21.959], [-5.166, 2.95, 21.908], [-2.474, 1.549, 21.942], [-5.149, 9.588, 21.868], [-2.481, 8.251, 21.953], [0.182, 6.919, 21.906], [-6.492, 6.942, 21.918], [-3.814, 5.551, 21.891], [-1.178, 4.246, 21.994], [-0.485, 2.242, 23.682], [-5.771, 5.02, 23.661], [-3.204, 3.486, 23.672], [2.194, 7.607, 23.624], [-3.111, 10.2, 23.65], [-0.486, 8.946, 23.642], [0.873, 4.884, 23.618], [-4.49, 7.562, 23.635], [-1.883, 6.303, 23.655]]}}], "notes_on_the_results": {"notes": ["in cells 1, 2 and 3 the two interfaces together are rich in the semiconductor's anions, as the search could choose among a face's endings and add atoms; a real contact with fewer to draw on could have another barrier", "the search could add or remove atoms at the chemical potentials given, as if from a reservoir, and the interface energy includes what that gained; had the two crystals been their only source, with pure elements left over, the same cells would give 0.91 J/m², or less if those elements reacted in turn"]}, "run_times": ["structure search with the learned potential PET-MAD, 3 runs (143 to 158 atoms): 694 to 761 s each on 16 vCPUs (AMD EPYC).", "r²SCAN relaxation in our DFT code, 3 runs (143 to 158 atoms): 137 to 293 s each on 16 vCPUs (AMD EPYC, Intel Xeon).", "r²SCAN single point in our DFT code (155 atoms): 595 s on 60 vCPUs (Intel Xeon).", "r²SCAN single point in our DFT code (143 atoms): 230 s on 16 vCPUs (AMD EPYC).", "r²SCAN single point in our DFT code (158 atoms): 125 s on 60 vCPUs (AMD EPYC)."]}